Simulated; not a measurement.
{"what": "Modifying a surface, as before an etch: H replaced by I, on Ge(100)-(2×1), with one H on each dimer atom", "coverage": "1 exchange in the cell, which is 0.8 per nm², or 1/8 for each (1×1) cell of the unreconstructed face", "series": "The coverage changes, through 1, 2, 4, 6 and 8 in the cell.", "method": "Plane-wave PAW DFT in our DFT code, with a smooth cutoff centred on 570 eV, a Γ-centred 3×3 mesh, a dipole correction, and Gaussian smearing of 0.02 eV, extrapolated to zero. Slabs and gases were relaxed in r²SCAN+rVV10. RPBE, rev-vdW-DF2 and HSE06 are single points on the r²SCAN+rVV10 structures and lattice, and of those only rev-vdW-DF2 has dispersion. The cell keeps the untreated lattice, so a modified layer can be strained. Energies have no zero-point, thermal or spin–orbit terms, and none is a barrier. Each slab's energy had a search for lower electronic states, spin-polarised ones included (a lighter one in HSE06). Each gas is the lowest of a few shapes, in each functional's own lowest spin, which needn't be the measured ground state.", "starting_surface": "Ge₅₆H₂₄, over 128.0 Å². The slab was cut from the bulk crystal, with 7 atomic layers and an H-capped back. The lowest 2 layers and their H are held.", "search": "Basin hopping with short anneals, on the learned potentials PET-MAD-XS and PET-MAD-S (1.6), which have no spin, tried 5,987 structures, with the added atoms on the surface, in its bonds and beneath it. The lowest structures on like materials and with other added elements were also tried here, first on a learned potential. The surface's own atoms could move, but none was added or lost beyond the exchange, which fixes only the net composition. A structure didn't count if a molecule had come off (but for a hydride that hydrogen bonds hold), if two like added atoms had bonded, if one lay among the held atoms, or if it stood over 6 Å above the starting top. DFT calculated 2 of them and relaxed 2, with PET-MAD-S choosing the optimiser's steps. The lowest in this cell needn't be the real surface's form, nor one that it can reach.", "known_errors": "This kind's check against measurements passed for structures, and missed for energies and levels. In r²SCAN+rVV10, 25 bond lengths of adatoms on metals, Si and Ge were off by a mean 1.3% (0.03 Å), and the commonest site was right in all 30 layers, though for I on Ni(100) the lowest structure was a rebuilt one, and not the measured overlayer. It overbound H, O, Cl and I on metals by a mean 12% of the bond to the free atom (0.41 eV in 14 cases, against a mark of 8%), and by 28% in the four with a halogen. On those 14, rev-vdW-DF2 erred by 12% and RPBE by 5%. They take the lowest calculated coverage, which can be below the measured one. In r²SCAN+rVV10, eight changes of a work function, ionisation energy or electron affinity were off by a mean 38% (0.51 eV, against a mark of 25%), and 11 of 12 measured signs were right. The largest error was 87% (2.6 eV), for O on diamond, where the search found a rebuilt layer that the real surface needn't have. No binding energy was checked on a semiconductor. Against nine measured enthalpies of reactions among main-group gases, the bare electronic energies were off by a mean 2% (0.16 eV) in r²SCAN+rVV10, 8% in RPBE, 5% in rev-vdW-DF2 and 2% in HSE06. Against four of tungsten's fluorides, which also lack spin–orbit coupling, r²SCAN+rVV10 overbound by a mean 7% (0.9 eV). Removal energies haven't been checked against measurements, and aren't etch rates. They can jump by several eV between coverages, with how well the hole heals. Of about 1,600 whose remaining atoms another calculation also reached, a fifth were over 10% lower with the rest in its lowest known form. RPBE's removal energies can be far below the others'. In one test each on Si, TiN and HfO₂, relaxing the slabs in RPBE at its own volume raised them by 1, 5 and 19% (up to 0.65 eV), which closed under a fifth of that difference. A second search, twice as hard and from another seed, ended over 0.05 eV a cell above or below the first in 3 of 78 plain overlayers, and in 33 of 76 rebuilt layers. Those 33 differed by a median 3% of the mean reaction energy (0.04 eV), and four by over 10%. On the same structures and one k-point, VASP differed from our DFT code by a mean 0.7% in both 173 reaction energies (0.01 eV) and 100 removal energies (0.03 eV).", "lowest_structure_in_r²SCAN+rVV10": "The added atoms lie on the surface, and break none of its back bonds.", "reaction_energies_eV (negative is downhill)": [{"reaction": "H(surface) + HI(g) → I(surface) + H₂(g)", "mean_from_the_starting_surface": {"r²SCAN+rVV10": -1.03, "RPBE": -0.81, "rev-vdW-DF2": -1.05, "HSE06": -0.81}, "methods_on_its_sign": "they agree"}, {"reaction": "H(surface) + 1/2 I₂(g) → I(surface) + 1/2 H₂(g)", "mean_from_the_starting_surface": {"r²SCAN+rVV10": -1.08, "RPBE": -0.85, "rev-vdW-DF2": -1.06, "HSE06": -0.88}, "methods_on_its_sign": "they agree"}], "taking_off_an_atom": {"about": "The energy to take one atom of the surface into the gas, alone or with ligands from within 5 Å. PET-MAD-S ranked up to 12 unlike atoms that have enough within that reach, mostly with only their own and the nearest others, and DFT relaxed what the easiest of those left behind. That had no further search, so each value is an upper bound on its reaction's energy in this cell. A lone atom was taken from a modified site. Bonds and moves are net changes, since a like atom can drop into the hole. Only these products were tried.", "from_this_surface": [{"leaves_as": "GeI(g)", "its_unpaired_electrons_in_r²SCAN+rVV10": 1, "energy_eV": {"r²SCAN+rVV10": 5.02, "RPBE": 3.58, "rev-vdW-DF2": 4.29, "HSE06": 4.74}, "methods_on_the_sign": "they agree", "bonds_cut": {"Ge–Ge": 3, "Ge–H": 1, "Ge–I": 1}, "net_bonds_gained_by_the_rest": {"Ge–H": 1}, "its_ligands": "It had none of its 1 ligand, and took 1 from other atoms.", "atoms_tried": 4, "largest_move_of_the_rest_Å": 2.58}], "from_the_starting_surface": [{"leaves_as": "GeH(g)", "its_unpaired_electrons_in_r²SCAN+rVV10": 1, "energy_eV": {"r²SCAN+rVV10": 5.78, "RPBE": 4.53, "rev-vdW-DF2": 5.07, "HSE06": 5.62}, "methods_on_the_sign": "they agree", "bonds_cut": {"Ge–Ge": 3}, "its_ligands": "It had 1 of its 1 ligand already.", "atoms_tried": 3, "largest_move_of_the_rest_Å": 1.47, "with_the_rest_in_its_lowest_known_form": {"about": "Another calculation reached a lower structure of the remaining atoms, by taking GeCl off the surface with H replaced by Cl (1 in the cell). Getting there from this one may take several hops, which weren't calculated.", "energy_eV": {"r²SCAN+rVV10": 5.58, "RPBE": 4.3, "rev-vdW-DF2": 4.84, "HSE06": 5.41}}}]}, "the_modified_layer": {"about": "All in r²SCAN+rVV10, as means over each group. For the surface's own atoms, two numbers are the values before and after the modification. Bonds are judged by distance. A back bond joins two of the starting surface's atoms, other than H and terminal groups, and counts as broken once it's 25% longer or another atom has gone into it. ICOHP (more negative for a stronger covalent bond, and not a bond energy) and the bond order ICOBI come from our DFT code's own, still provisional projection, and compare only between bonds of the same elements. Bader's charges are left out where their basins are in doubt. Löwdin's depend on the projection, and show only trends.", "added_atoms": [{"atoms": "1 I, bonded to 1 Ge", "height_over_those_Å": 2.37, "Bader_charge_e": -0.37, "Löwdin_charge_e": -0.14, "I–Ge": {"length_Å": 2.559, "ICOHP_eV": -4.85, "ICOBI": 0.91}}], "lowest_and_highest_added_atom_over_the_starting_top_Å": [0.87, 0.87], "mean_distance_to_the_nearest_like_added_atom_Å": {"I": 11.31}, "the_surface's_atoms": [{"atoms": "1 Ge, bonded to 1 I of the added atoms", "rise_Å": -0.06, "Bader_charge_e": [0.31, 0.24], "change_of_Löwdin_charge_e": 0.03, "back_bonds_an_atom": {"before": 3.0, "kept": 3.0}, "kept_back_bonds": {"to": "Ge", "length_Å": [2.463, 2.469], "ICOHP_eV": [-5.08, -5.01], "ICOBI": [0.9, 0.865]}}], "broken_back_bonds_in_the_cell": 0}, "levels_eV": {"about": "The edges are the highest filled and lowest empty levels on the mesh, from the vacuum over the top face. The whole slab's are often states of its untreated back, so the upper half's take only levels with a third or more of their weight above about the starting slab's middle, and can jump by 1 eV or more as a level crosses that share. They are a thin slab's, which may be surface states, and aren't the bulk's ionisation energy or electron affinity.", "edges": {"r²SCAN+rVV10": {"before": {"whole_slab": [-4.92, -3.54], "upper_half": [-4.92, -3.54]}, "after": {"whole_slab": [-5.18, -3.81], "upper_half": [-5.18, -3.81]}}, "HSE06": {"before": {"whole_slab": [-5.09, -3.35], "upper_half": [-5.09, -3.35]}, "after": {"whole_slab": [-5.37, -3.62], "upper_half": [-5.37, -3.62]}}}, "rise_of_the_vacuum_level_over_the_held_atoms'_potential": {"r²SCAN+rVV10": 0.27, "RPBE": 0.26, "rev-vdW-DF2": 0.25, "HSE06": 0.29}}, "other_structures": {"others_that_r²SCAN+rVV10_relaxed_to_within_0.01_to_0.2_eV_a_cell": 0, "some_with_other_sites_or_bonds (which needn't be the next lowest)": [{"r²SCAN+rVV10_energy_above_this_one_eV_a_cell": 0.75, "added_atoms": "1 I bonded to 2 Ge. Broken bonds of the surface's own: 1."}]}, "structure": {"about": "Relaxed in r²SCAN+rVV10, in Cartesian Å, and without its 52 deepest atoms.", "cell": [[11.313, 0.0, 0.0], [0.0, 11.313, 0.0], [0.0, 0.0, 30.0]], "added": ["I 11.17 0.14 13.58"], "others": ["H 2.65 8.67 12.73", "H 8.33 2.98 12.72", "H 11.16 5.81 12.72", "H 5.51 0.15 12.72", "H 8.64 8.35 12.71", "H 2.97 2.68 12.71", "H 5.81 5.51 12.71", "Ge 9.01 7.95 11.28", "Ge 3.36 2.30 11.28", "Ge 7.96 3.36 11.28", "Ge 10.78 6.19 11.28", "Ge 5.13 0.53 11.28", "Ge 2.31 9.01 11.27", "Ge 6.19 5.12 11.27", "Ge 0.54 10.78 11.20", "Ge 6.99 1.50 10.01", "Ge 9.81 4.33 10.01", "Ge 1.33 7.15 10.01", "Ge 4.17 9.98 10.01", "Ge 4.33 4.16 10.01", "Ge 7.16 6.99 10.01", "Ge 1.51 1.36 9.99", "Ge 9.96 9.80 9.99", "Ge 2.83 5.65 8.72", "Ge 5.66 8.48 8.72", "Ge 8.47 0.01 8.71", "Ge 11.31 2.84 8.71"]}, "run_times": ["r²SCAN+rVV10 relaxation of the starting surface in our DFT code, with other functionals' single points (80 atoms): 1,788 s on 16 vCPUs (Intel Xeon).", "r²SCAN+rVV10 relaxations of a gas in our DFT code, with other functionals' single points, 5 runs (2 atoms): 29 to 588 s each on 8 vCPUs (AMD EPYC).", "relaxations with the treatment undone, on the learned potential PET-MAD-S (1.6): 49 s on 16 vCPUs (Intel Xeon 6975P-C).", "r²SCAN+rVV10 relaxations of the surfaces that products leave behind, in our DFT code, with other functionals' single points, 3 runs (78 atoms): 3,860 to 8,204 s each on 16 vCPUs (AMD EPYC 9755, Intel Xeon).", "HSE06 single points in our DFT code, from r²SCAN+rVV10's states, 3 runs (78 to 80 atoms): 76 to 100 s each on one H100.", "a look for atoms to remove, on the learned potential PET-MAD-S (1.6): 40 s on 16 vCPUs (Intel Xeon).", "basin hopping on the learned potentials PET-MAD-XS and PET-MAD-S (1.6), 2 runs (80 atoms): 954 to 972 s each on 16 vCPUs (AMD EPYC).", "r²SCAN+rVV10 relaxations of a coverage's candidates in our DFT code, with other functionals' single points (80 atoms): 1,800 s on 16 vCPUs (AMD EPYC).", "relaxations with a learned potential, and not DFT, 2 runs (80 atoms): 1 s each on one shared H100."]}